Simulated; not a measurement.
{"series": "Films of MoB (space group Cmcm) with diffuse faces", "what_changes": "the face and the current's direction", "about": "These values are gathered from the members' own records, and the series may have further members that aren't given here. A pair of members is compared in the methods that have both. The methods disagree on it if two put it in opposite orders, each by more than any stated margin, and it's otherwise too close to tell if one is within that margin. Signs are counted likewise. A percentage is null where the mean size is within the margin. Agreement between methods doesn't show that they're right.", "quantities": [{"quantity": "the resistivity at 10 nm and 295 K, in µΩ cm", "methods_and_checks": ["Plane-wave PAW DFT, on perfect crystals, each at its functional's own 0 K lattice. Each film or square line is a flawless single crystal at 295 K, with the bulk's bands, and with walls that are assumed to scatter every electron diffusely. Grain boundaries, liners, surface states and confinement are left out, so the narrowest widths only show that model's limit. It's solved in the relaxation-time approximation, in which each state takes the transport time of the nearest patch of the Fermi surface in the bulk's full Boltzmann solution for scattering by phonons. A mean is over 192 evenly spread orientations, as for long grains in series. This model passed its lab check on elemental metals' films. With diffuse faces the main method differed from 16 measured rises in resistivity of thin single-crystal films, of 6 elemental metals and nearly all from one laboratory, by 39% on average (12 too low), where our limit for passing is 50%, and gave about half of the one magnet's. It differed from 12 less certain values by a factor of 1.5 on average. An earlier study of this model missed a stricter limit on more films. Lines are unchecked. No compound has a firm check. The indices count a conventional cell whose a, b and c are 3.15, 8.49 and 3.08 Å."], "members": [{"member": "(001), with the current along [100]", "r²SCAN": 22.7, "PBEsol": 21.4, "RPBE": 23.9, "r²SCAN with spin–orbit coupling": 23.2}, {"member": "(001), with the current at right angles to [100]", "r²SCAN": 17.8, "PBEsol": 17.2, "RPBE": 19.3, "r²SCAN with spin–orbit coupling": 18.0}, {"member": "(100), with the current along [001]", "r²SCAN": 13.0, "PBEsol": 13.0, "RPBE": 14.3, "r²SCAN with spin–orbit coupling": 13.2}, {"member": "(100), with the current at right angles to [001]", "r²SCAN": 15.3, "PBEsol": 14.8, "RPBE": 16.8, "r²SCAN with spin–orbit coupling": 15.5}, {"member": "(010), with the current along [001]", "r²SCAN": 13.0, "PBEsol": 13.1, "RPBE": 14.4, "r²SCAN with spin–orbit coupling": 13.2}, {"member": "(010), with the current at right angles to [001]", "r²SCAN": 20.7, "PBEsol": 19.7, "RPBE": 22.1, "r²SCAN with spin–orbit coupling": 21.2}, {"member": "(110), with the current along [001]", "r²SCAN": 13.1, "PBEsol": 13.1, "RPBE": 14.4, "r²SCAN with spin–orbit coupling": 13.3}, {"member": "(110), with the current at right angles to [001]", "r²SCAN": 16.6, "PBEsol": 16.0, "RPBE": 18.0, "r²SCAN with spin–orbit coupling": 16.8}, {"member": "(101), with the current along [10-1]", "r²SCAN": 16.2, "PBEsol": 15.7, "RPBE": 17.6, "r²SCAN with spin–orbit coupling": 16.5}, {"member": "(101), with the current at right angles to [10-1]", "r²SCAN": 16.5, "PBEsol": 15.9, "RPBE": 17.9, "r²SCAN with spin–orbit coupling": 16.7}, {"member": "(011), with the current along [100]", "r²SCAN": 22.4, "PBEsol": 21.1, "RPBE": 23.6, "r²SCAN with spin–orbit coupling": 22.9}, {"member": "(011), with the current at right angles to [100]", "r²SCAN": 16.2, "PBEsol": 15.7, "RPBE": 17.7, "r²SCAN with spin–orbit coupling": 16.4}, {"member": "(111), with the current along [10-1]", "r²SCAN": 16.3, "PBEsol": 15.8, "RPBE": 17.6, "r²SCAN with spin–orbit coupling": 16.6}, {"member": "(111), with the current at right angles to [10-1]", "r²SCAN": 16.3, "PBEsol": 15.7, "RPBE": 17.7, "r²SCAN with spin–orbit coupling": 16.5}], "agreement": {"margin": 0.2, "all methods": {"on_each_member's_sign": {"agree": 14, "disagree": 0}, "on_each_pair's_order": {"agree": 76, "disagree": 0, "too_close_to_tell": 15}}, "PBEsol against r²SCAN": {"on_each_member's_sign": {"agree": 14, "disagree": 0}, "on_each_pair's_order": {"agree": 76, "disagree": 0, "too_close_to_tell": 15}, "mean_difference": -0.564, "mean_absolute_difference_as_percent_of_the_mean_size": 3.4, "mean_absolute_difference_in_changes_between_members_as_percent_of_their_mean_size": 13.5}, "RPBE against r²SCAN": {"on_each_member's_sign": {"agree": 14, "disagree": 0}, "on_each_pair's_order": {"agree": 78, "disagree": 0, "too_close_to_tell": 13}, "mean_difference": 1.37, "mean_absolute_difference_as_percent_of_the_mean_size": 8.1, "mean_absolute_difference_in_changes_between_members_as_percent_of_their_mean_size": 3.2}, "r²SCAN with spin–orbit coupling against r²SCAN": {"on_each_member's_sign": {"agree": 14, "disagree": 0}, "on_each_pair's_order": {"agree": 77, "disagree": 0, "too_close_to_tell": 14}, "mean_difference": 0.279, "mean_absolute_difference_as_percent_of_the_mean_size": 1.7, "mean_absolute_difference_in_changes_between_members_as_percent_of_their_mean_size": 3.5}}}]}